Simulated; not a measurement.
{"formula": "CrSb2", "space_group": "Pnnm", "property": "relaxed structure and ground state", "method": {"name": "revPBE", "program": "dft", "in_general": "The crystal is relaxed with density functional theory in a plane-wave PAW code, using revPBE, a GGA functional, with spin. DFT starts from a learned potential's guess (PET-MAD or PET-OMat) where that lies near the starting structure, and from the starting structure too where the guess goes far. A few collinear magnetic orders are tried wherever a moment survives, and the relaxation keeps the starting symmetry unless such an order lowers it. All this is at 0 K, for perfectly ordered crystals, without zero-point energy, spin–orbit coupling, a Hubbard U or long-range dispersion forces."}, "values": {"volume_Å3_per_atom": 23.62, "density_g_per_cm3": 6.93, "formation_energy_eV_per_atom": 0.035, "band_gap_eV": 0.0, "magnetic_order": "antiferromagnetic", "net_spin_moment_μB_per_formula_unit": 0.0, "largest_atomic_spin_moment_μB": 2.73}, "structure": {"cell": {"a": 6.092, "b": 6.966, "c": 3.339}, "sites": [["Cr", "2a", 0, 0, 0], ["Sb", "4g", 0.1807, 0.3632, 0]], "relaxed_in": "revPBE", "starting_structure": "a measured one from the Crystallography Open Database", "before_relaxation": {"space_group": "Pnnm", "cell": {"a": 6.027, "b": 6.874, "c": 3.272}, "sites": [["Cr", "2a", 0, 0, 0], ["Sb", "4g", 0.1764, 0.3638, 0]]}}, "measured": ["Measured at an unlisted temperature: a = 6.027 Å, b = 6.874 Å and c = 3.272 Å (Acta Chemica Scandinavica A 33, 469, 1979; COD 9012573). The relaxed volume is 4.5% larger. In the measured cell, the relaxed fractional coordinates put every atom within 0.03 Å of its measured place."], "notes_on_the_results": {"notes": ["Relaxed CrSb₂: space group Pnnm, 6 atoms in the primitive cell, 23.62 Å³ per atom, 6.93 g/cm³", "Neighbours: Cr has 6 Sb (4 at 2.73 and 2 at 2.76 Å) and 2 Cr at 3.34 Å. Sb has 3 Cr (2 at 2.73 and 1 at 2.76 Å) and 1 Sb at 2.91 Å.", "Formation energy: 0.035 eV per atom, from antiferromagnetic bcc Cr (space group Im-3m) and rhombohedral Sb (space group R-3m).", "Magnetism: antiferromagnetic, with no net moment. Spins are opposed in all of the Cr–Cr pairs at 3.34 Å. The spins form alternating (011) layers, 3.0 Å apart. The moments within atomic spheres, whose radii are about 0.4 of each atom's shortest bond and so grow with it, are Cr ±2.73, Sb ±0.05 μB.", "This is the lowest state found from 14 collinear starts. On the structure relaxed from parallel spins, rougher runs with fewer k-points give the states these energies in meV per Cr, by the share of Cr–Cr pairs that are opposed: this order (all at 3.46 Å, none at 6.06 Å, half at 6.94 Å and all at 6.97 Å), −105; all at 3.46 Å, all at 6.06 Å, half at 6.94 Å and 1/3 at 6.97 Å, −102; all at 3.46 Å, none at 6.06 Å, half at 6.94 Å and 5/6 at 6.97 Å, −102; all at 3.46 Å, all at 6.06 Å, half at 6.94 Å and none at 6.97 Å, −102; parallel, 0. With each relaxed and with the full k-points, this state lies 130 meV per Cr below parallel spins. The list leaves out further states, from −100 up.", "This order strains the crystal by up to 0.5% and shifts atoms by up to 0.02 Å, which is averaged out in the structure above.", "Band gap (revPBE): none, as the valence and conduction bands overlap, by at least 0.05 eV. The density of states at the Fermi level, averaged over about 0.1 eV, is 0.16 per eV per atom."]}, "run_times": {"this_calculation": ["revPBE single point, 20 runs: from 4 s (6 atoms, 60 k-points, spin-polarised) to 94 s (12 atoms, 112 k-points, spin-polarised, light settings) on 4 vCPUs, summing to 8.3 min.", "revPBE single point, 7 runs (spin-polarised): from 10 s (12 atoms, 320 k-points) to 39 s (24 atoms, 80 k-points, light settings) on 16 vCPUs, summing to 2.6 min.", "revPBE relaxation, 4 runs (spin-polarised): from 22 s (6 atoms, 270 k-points, 7 steps) to 74 s (12 atoms, 160 k-points, 7 steps) on 16 vCPUs (AMD EPYC), summing to 2.8 min.", "revPBE single point with band energies, 2 runs (12 atoms, 320 k-points, spin-polarised): 23 s (bands at 17 k-points) and 47 s (bands at 260 k-points) on 16 vCPUs (AMD EPYC).", "Together these used 2.3 vCPU-hours."]}}